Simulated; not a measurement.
{"series": "Guests in place of Al at the Σ9 (221)[1-10] symmetric tilt boundary of CoAl (CsCl type)", "what_changes": "the guest", "about": "These values are gathered from the members' own records, and the series may have further members that aren't given here. A pair of members is compared in the methods that have both. The methods disagree on it if two put it in opposite orders, each by more than any stated margin, and it's otherwise too close to tell if one is within that margin. Signs are counted likewise. A percentage is null where the mean size is within the margin. Agreement between methods doesn't show that they're right.", "quantities": [{"quantity": "segregation energy, in eV: the guest's lowest form at the boundary less its lowest in the bulk, so negative where it's bound", "methods_and_checks": ["A guest is kept to its named sort of site, in the bulk too, though it may prefer another. In our tests on 6 cases in conducting compounds, twice the area moved the lowest segregation energy by 0.03 eV on average (3% of the mean size, and at most 0.05 eV), and the change in the work of separation by 0.02 eV on average (2% of the mean size, and at most 0.03 eV). Harder searches on other potentials found a form over 0.05 eV lower, in the bulk or at the boundary, in 1 of 20 random cases, and on the faces in 1 of 20. The wider cells were of NiAl, RuAl and TiN, the searches were in those, ZrN and TaN, and neither had a silicide or an antisite. Too few measurements could be compared to pass or fail our segregation energies in conducting compounds. Against the only one, a loosely measured free energy in NiAl, r²SCAN bound the guest too strongly, by 438% of the measured size."], "members": [{"member": "Si in place of Al"}, {"member": "S in place of Al"}, {"member": "Cl in place of Al"}, {"member": "Co in place of Al"}]}, {"quantity": "change in the ideal work of separation, in eV for each guest, when the boundary is parted into two free faces, with the guest in its lowest form on or just under either face", "methods_and_checks": ["A guest is kept to its named sort of site, in the bulk too, though it may prefer another. In our tests on 6 cases in conducting compounds, twice the area moved the lowest segregation energy by 0.03 eV on average (3% of the mean size, and at most 0.05 eV), and the change in the work of separation by 0.02 eV on average (2% of the mean size, and at most 0.03 eV). Harder searches on other potentials found a form over 0.05 eV lower, in the bulk or at the boundary, in 1 of 20 random cases, and on the faces in 1 of 20. The wider cells were of NiAl, RuAl and TiN, the searches were in those, ZrN and TaN, and neither had a silicide or an antisite. Too few measurements could be compared to pass or fail our changes to cohesion in conducting compounds. r²SCAN had the right sign for 0 of 2 guests that mechanical tests find to strengthen NiAl's boundaries, or for 2 of 2 with the guest left where the cut finds it. No other compound was checked."], "members": [{"member": "Si in place of Al"}, {"member": "S in place of Al"}, {"member": "Cl in place of Al"}, {"member": "Co in place of Al"}]}]}